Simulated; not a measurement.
{"material": "amorphous SiO₂/largely crystalline HfO₂ with an oxide layer of 50% Be and 50% Zr", "family": "dipole layers between amorphous silica and largely crystalline hafnia", "design": {"dopant": "Zr", "codopant": "Be", "share": 50}, "added_cations_1e14_per_cm2": {"Be": 3.63, "Zr": 3.63}, "method": "Learned potentials made this structure. NEP89 quenched the two films, and PET-MAD relaxed them, and then, with every mass set to 25 u, melted the middle of the stack at 5000 K, held it at 3200 K for 4.5 ps, cooled it to 1400 K in 9 ps and then to 100 K, and relaxed it. r²SCAN at 500 eV (PAW, Γ point, dipole correction) then relaxed it for up to 12 steps, towards 0.12 eV/Å. Atoms tagged 0 stayed where the potentials put them, and those tagged 2 moved as one body. The undoped stacks' and crystalline oxides' values were calculated beforehand in the DFT code, with the same PAW files. A threshold shift is the vacuum step of a blank, which is the same stack with a layer of HfO₂, less this stack's.", "check_against_measurements": "This method missed its check: for six elements, differences between mean shifts were 0.32 V off, where 0.25 was allowed and predicting no change gives 0.44. That supports a large change's direction, and not its size. The other quantities are unchecked. No measured shift was compared for Be. No measured shift was compared for Zr.", "limits": "There is no silicon channel, gate metal or fixed charge, and the layer was put at the interface by hand. The potentials have no explicit long-range electrostatics. PET-MAD's energies favour large dipoles more than r²SCAN's do, so it probably exaggerates differences between layers. The slab's free faces can set its gap. The melt's height is fixed by an assumed volume for each oxide, which the added thickness mostly repeats.", "note": "This is one small glass. Its step scatters from glass to glass by 0.6 to 1.2 V, depending on the layer, so only the mean of many is a prediction. A state's shares are as the DFT code divides it among the atoms, and another division would give other shares.", "zero_of_the_shifts": "The blank only adds HfO₂ to HfO₂, which should shift nothing, yet its vacuum step lies 0.26 ± 0.05 V from that of the stack with no layer, for an unknown cause. So the zero of these shifts is unsure by about that much, and those from the blank were mostly more negative than the measured ones.", "threshold_shift_of_all_cells_V": {"mean": 0.034, "standard_error": 0.067, "cells": 128, "mean_from_the_stack_with_no_layer": 0.299}, "r2SCAN": {"vacuum_step_hafnia_less_silica_eV": -1.271, "slab_gap_eV": 4.533, "highest_filled_state_shares": {"Si": 0.0, "O": 0.95, "Hf": 0.05, "Be": 0.0, "Zr": 0.0}, "lowest_empty_state_shares": {"Si": 0.0, "O": 0.39, "Hf": 0.57, "Be": 0.0, "Zr": 0.04}, "threshold_shift_V": -0.209, "largest_force_left_eV_per_angstrom": 0.96, "dopants": {"Be": {"effective_coordination_number": 3.4, "oxygen_bond_angstrom": 1.586, "share_of_its_oxygens_on_Si": 0.54, "share_of_its_oxygens_on_Hf": 0.54}, "Zr": {"effective_coordination_number": 4.69, "oxygen_bond_angstrom": 2.048, "share_of_its_oxygens_on_Si": 0.47, "share_of_its_oxygens_on_Hf": 0.42}}, "Si_O_Si_bridges": 40, "oxygens_on_one_Si": 16, "O_O_bonds": 0}, "structure_from_the_learned_potentials": {"cell_angstrom": [10.5, 10.5, 29.0], "elements": "Si O Si O O O O O O Si O O Si O O O Si O O O Si O O O Si O O O O O Si O Si Si Si Si Si Si O O O O O Si Si O O O Si O O Si O Si Si O O Si O Si O O O O Si O O O O O Si O O Hf O O O O O O O O Hf Hf O Hf O O Hf O O O O O O O O O Hf Hf Hf Hf Hf Hf Hf O Hf O O O O O Hf Hf Hf Hf O O O Hf O O O Hf O O O Hf O O O O O Hf Hf O O O O Hf O Hf O O O O Be Zr Zr Be O O Zr O O O O O Zr O Be O O Be", "tags": "00101001100001000111111100000101000011100011011011010110011001000110111021122122111211212121211222121211122111121121221122221122221212211212122111111111111111111111", "positions_angstrom": [[4.132, 8.754, 6.185], [2.688, 8.373, 5.483], [2.017, 9.34, 13.067], [7.721, 10.191, 6.546], [1.14, 9.325, 11.729], [3.812, 10.216, 6.792], [1.936, 1.716, 6.303], [1.523, 1.451, 10.87], [4.528, 1.67, 12.857], [5.612, 3.394, 6.897], [0.353, 2.418, 8.393], [10.269, 0.332, 6.899], [8.254, 7.881, 8.72], [9.361, 3.0, 10.549], [8.756, 3.938, 8.155], [3.432, 5.638, 8.603], [9.342, 2.672, 8.986], [3.73, 0.063, 10.705], [1.254, 8.776, 14.375], [6.305, 2.196, 10.968], [4.028, 9.007, 11.028], [5.815, 4.692, 10.684], [4.698, 5.701, 13.665], [1.568, 6.308, 10.412], [0.407, 1.832, 6.855], [3.043, 1.366, 8.572], [9.001, 9.326, 8.703], [4.945, 4.82, 6.473], [0.233, 7.231, 5.804], [6.165, 0.876, 16.321], [9.237, 6.753, 6.243], [1.492, 4.174, 11.916], [8.638, 3.799, 6.528], [2.546, 6.866, 9.228], [3.883, 5.871, 7.048], [1.753, 7.31, 6.33], [2.174, 5.62, 11.782], [5.296, 5.368, 12.104], [3.884, 2.786, 10.424], [9.83, 2.774, 6.027], [2.514, 5.866, 6.153], [5.71, 3.415, 8.501], [3.294, 7.126, 15.265], [5.049, 10.173, 16.221], [7.04, 8.724, 6.327], [3.766, 5.615, 11.489], [3.476, 8.683, 12.575], [8.46, 1.379, 8.508], [5.406, 3.28, 10.068], [6.999, 1.346, 13.467], [4.424, 7.41, 7.073], [2.874, 3.436, 16.088], [5.634, 8.903, 5.522], [6.903, 7.914, 11.412], [5.993, 2.267, 12.554], [9.16, 6.843, 7.866], [8.917, 5.226, 5.815], [3.027, 1.422, 10.174], [7.858, 7.425, 10.191], [3.354, 1.25, 7.004], [6.888, 8.104, 7.848], [9.879, 3.168, 13.833], [7.098, 3.296, 6.231], [4.581, 2.198, 6.492], [8.854, 0.055, 7.658], [4.381, 10.353, 14.771], [3.451, 2.319, 15.066], [1.863, 7.658, 7.95], [6.405, 6.599, 12.188], [5.62, 8.788, 10.965], [3.629, 1.08, 14.05], [8.114, 7.74, 5.58], [9.274, 1.516, 23.463], [8.601, 7.176, 15.708], [3.001, 2.774, 17.589], [6.465, 1.514, 23.513], [9.275, 5.018, 23.46], [2.861, 8.566, 19.79], [1.535, 3.265, 21.701], [4.03, 8.515, 23.464], [8.032, 7.027, 17.698], [0.532, 6.652, 19.174], [1.206, 6.975, 15.34], [0.069, 10.263, 23.09], [0.428, 10.16, 18.207], [4.242, 10.119, 19.391], [4.025, 1.521, 23.459], [5.711, 3.716, 18.285], [7.902, 1.516, 21.99], [6.87, 3.066, 15.624], [4.066, 6.764, 21.504], [10.335, 8.079, 16.496], [9.281, 8.517, 23.463], [4.347, 6.647, 17.854], [2.005, 6.305, 17.113], [4.022, 5.018, 23.464], [6.464, 5.014, 23.514], [4.06, 3.272, 21.504], [6.78, 2.114, 17.858], [5.319, 6.765, 23.09], [9.176, 6.787, 19.394], [2.654, 5.016, 21.988], [9.421, 3.226, 19.354], [2.504, 6.684, 19.028], [6.049, 7.608, 17.768], [6.785, 3.266, 21.7], [0.072, 6.765, 23.085], [6.001, 3.853, 13.047], [8.782, 1.092, 15.193], [8.602, 2.993, 17.494], [8.009, 1.633, 19.685], [9.311, 3.264, 21.506], [4.123, 3.153, 19.323], [1.357, 1.549, 18.306], [7.902, 5.016, 21.989], [9.878, 10.115, 16.339], [9.314, 10.264, 21.506], [1.215, 5.016, 23.511], [9.925, 5.895, 15.127], [9.29, 10.417, 19.396], [1.215, 1.514, 23.517], [6.471, 8.517, 23.515], [6.788, 10.264, 21.698], [5.314, 3.266, 23.088], [6.813, 6.173, 15.638], [8.715, 9.031, 14.837], [6.79, 6.767, 21.703], [5.322, 10.264, 23.088], [1.538, 10.266, 21.701], [4.065, 10.262, 21.507], [0.595, 1.354, 16.315], [9.315, 6.767, 21.503], [3.925, 10.231, 17.391], [2.657, 8.516, 21.99], [2.651, 1.516, 21.99], [2.835, 1.435, 19.781], [2.972, 4.873, 19.801], [1.541, 6.767, 21.696], [0.039, 1.543, 19.823], [0.065, 3.264, 23.09], [5.739, 8.867, 19.187], [7.906, 8.516, 21.991], [1.222, 8.514, 23.513], [8.479, 8.596, 19.894], [9.979, 0.74, 12.255], [5.883, 8.785, 16.251], [0.706, 0.208, 11.427], [5.782, 4.633, 15.092], [0.117, 2.803, 12.049], [3.503, 6.243, 16.532], [3.413, 8.046, 9.913], [8.406, 4.978, 19.82], [8.519, 10.416, 13.338], [2.272, 0.453, 13.452], [5.332, 1.383, 19.189], [0.488, 3.367, 18.149], [7.776, 8.95, 12.299], [3.966, 4.66, 16.089], [10.066, 3.04, 15.796], [8.401, 10.381, 17.606], [3.491, 6.649, 13.852], [2.017, 6.37, 13.246], [1.424, 3.911, 15.627], [7.216, 1.624, 15.132]]}, "structure_after_r2SCAN": {"cell_angstrom": [10.5, 10.5, 29.0], "elements": "Si O Si O O O O O O Si O O Si O O O Si O O O Si O O O Si O O O O O Si O Si Si Si Si Si Si O O O O O Si Si O O O Si O O Si O Si Si O O Si O Si O O O O Si O O O O O Si O O Hf O O O O O O O O Hf Hf O Hf O O Hf O O O O O O O O O Hf Hf Hf Hf Hf Hf Hf O Hf O O O O O Hf Hf Hf Hf O O O Hf O O O Hf O O O Hf O O O O O Hf Hf O O O O Hf O Hf O O O O Be Zr Zr Be O O Zr O O O O O Zr O Be O O Be", "tags": "00101001100001000111111100000101000011100011011011010110011001000110111021122122111211212121211222121211122111121121221122221122221212211212122111111111111111111111", "positions_angstrom": [[4.132, 8.754, 6.185], [2.688, 8.373, 5.483], [2.462, 9.325, 13.328], [7.721, 10.191, 6.546], [1.18, 9.458, 12.365], [3.812, 10.216, 6.792], [1.936, 1.716, 6.303], [1.846, 1.368, 10.981], [5.256, 1.267, 12.672], [5.612, 3.394, 6.897], [0.353, 2.418, 8.393], [10.269, 0.332, 6.899], [8.254, 7.881, 8.72], [9.462, 3.067, 10.534], [8.756, 3.938, 8.155], [3.432, 5.638, 8.603], [9.342, 2.672, 8.986], [3.977, -0.019, 10.583], [1.968, 8.664, 14.705], [6.729, 1.978, 10.734], [4.221, 8.937, 10.937], [6.05, 4.474, 10.782], [5.004, 4.826, 13.37], [1.618, 6.39, 10.483], [0.407, 1.832, 6.855], [3.043, 1.366, 8.572], [9.001, 9.326, 8.703], [4.945, 4.82, 6.473], [0.233, 7.231, 5.804], [7.028, 0.391, 16.146], [9.237, 6.753, 6.243], [1.727, 4.115, 11.674], [8.638, 3.799, 6.528], [2.546, 6.866, 9.228], [3.883, 5.871, 7.048], [1.753, 7.31, 6.33], [2.347, 5.574, 11.73], [5.399, 5.388, 11.889], [4.184, 2.634, 10.492], [9.83, 2.774, 6.027], [2.514, 5.866, 6.153], [5.71, 3.415, 8.501], [4.035, 6.638, 15.094], [5.882, 9.738, 16.046], [7.04, 8.724, 6.327], [3.925, 5.827, 11.35], [3.624, 8.604, 12.447], [8.46, 1.379, 8.508], [5.694, 3.081, 10.075], [7.706, 0.809, 13.27], [4.424, 7.41, 7.073], [3.912, 3.107, 15.972], [5.634, 8.903, 5.522], [7.058, 7.84, 11.418], [6.758, 1.821, 12.378], [9.16, 6.843, 7.866], [8.917, 5.226, 5.815], [3.268, 1.353, 10.161], [7.927, 7.299, 10.159], [3.354, 1.25, 7.004], [6.888, 8.104, 7.848], [10.53, 2.892, 13.838], [7.098, 3.296, 6.231], [4.581, 2.198, 6.492], [8.854, 0.055, 7.658], [5.157, 9.948, 14.614], [4.606, 2.027, 14.98], [1.863, 7.658, 7.95], [6.425, 6.588, 12.204], [5.815, 8.735, 10.902], [4.479, 0.762, 13.973], [8.114, 7.74, 5.58], [10.373, 1.128, 23.304], [9.39, 6.67, 15.62], [3.994, 2.408, 17.446], [7.564, 1.126, 23.354], [10.374, 4.63, 23.302], [3.858, 8.175, 19.665], [2.634, 2.877, 21.542], [5.129, 8.126, 23.305], [8.79, 6.5, 17.576], [1.502, 6.199, 19.101], [1.967, 6.657, 15.456], [1.168, 9.875, 22.931], [1.394, 9.776, 17.976], [5.202, 9.759, 19.22], [5.124, 1.133, 23.3], [6.768, 3.291, 18.197], [9.001, 1.128, 21.831], [7.742, 2.565, 15.574], [5.165, 6.376, 21.345], [11.03, 7.622, 16.62], [10.379, 8.129, 23.304], [5.195, 6.27, 17.72], [2.883, 5.904, 17.06], [5.121, 4.63, 23.306], [7.563, 4.626, 23.355], [5.158, 2.884, 21.345], [7.804, 1.657, 17.635], [6.418, 6.377, 22.931], [10.15, 6.411, 19.196], [3.752, 4.628, 21.829], [10.43, 2.854, 19.194], [3.473, 6.279, 18.974], [6.891, 7.203, 17.654], [7.884, 2.877, 21.541], [1.17, 6.377, 22.926], [7.1, 3.27, 13.002], [9.53, 0.453, 14.927], [9.593, 2.673, 17.334], [9.046, 1.276, 19.548], [10.41, 2.876, 21.347], [5.175, 2.742, 19.162], [2.336, 1.162, 18.084], [9.0, 4.628, 21.83], [10.781, 9.705, 16.119], [10.413, 9.876, 21.347], [2.314, 4.628, 23.352], [10.814, 5.342, 15.358], [10.301, 10.047, 19.209], [2.313, 1.126, 23.358], [7.57, 8.129, 23.356], [7.887, 9.876, 21.539], [6.413, 2.878, 22.929], [7.668, 5.687, 15.231], [9.678, 8.411, 14.632], [7.889, 6.378, 21.544], [6.421, 9.876, 22.929], [2.637, 9.878, 21.542], [5.163, 9.874, 21.348], [1.38, 1.044, 16.153], [10.413, 6.379, 21.344], [4.776, 9.837, 17.239], [3.756, 8.128, 21.831], [3.75, 1.128, 21.832], [3.843, 1.034, 19.607], [4.015, 4.468, 19.666], [2.64, 6.379, 21.537], [1.072, 1.166, 19.615], [1.164, 2.876, 22.931], [6.697, 8.489, 19.039], [9.005, 8.127, 21.832], [2.32, 8.126, 23.354], [9.508, 8.22, 19.714], [10.128, 0.728, 11.848], [6.668, 8.315, 16.088], [0.972, 0.188, 11.503], [6.691, 4.056, 14.76], [0.336, 2.718, 11.92], [4.366, 5.84, 16.405], [3.483, 8.037, 9.839], [9.441, 4.599, 19.68], [9.315, 9.909, 13.162], [2.941, 0.366, 13.626], [6.349, 0.95, 18.976], [1.488, 3.021, 17.96], [8.072, 8.668, 12.317], [4.963, 4.345, 15.988], [11.066, 2.911, 15.758], [9.329, 10.139, 17.468], [3.916, 5.866, 13.84], [2.387, 6.051, 13.312], [2.478, 3.55, 15.436], [8.018, 1.132, 14.902]]}, "run_times": ["melt and quench of 2 cells with the learned potential PET-MAD, 64 runs (164 atoms): 2,131 to 5,766 s each on 4 vCPUs (AMD EPYC, Intel Xeon).", "r²SCAN relaxation, 128 runs (164 atoms): 101 to 643 s each on 16 vCPUs (AMD EPYC, Intel Xeon).", "HSE06 single point, 4 runs (164 atoms): 531 to 794 s each on 16 vCPUs (AMD EPYC, Intel Xeon)."]}